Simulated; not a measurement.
{"formula": "RhSeF", "space_group": "C2/m", "property": "orbital make-up of the electronic states", "method": {"name": "r²SCAN+rVV10, with Löwdin's projections of the states", "program": "our DFT code", "known_error": "In our tests on 61 crystals, our DFT code and VASP agreed within 0.05 eV on a centre and 1 point on a share nine times in ten, but another choice of orbitals often changes a share by 10 to 60% of itself, and typically moves a centre by 0.1 eV, or by 0.3 for an early metal's d and 0.7 for a metal's p."}, "notes": ["Our DFT code projects the states on free atoms' orbitals, made orthogonal by Löwdin's method, and our own script averages over energy, so counts and shares are approximate.", "A shell's centre is the mean energy of the middle 80% of its filled states, over all its element's atoms, and its marks are the means around their 10% and 90% points. Its count includes its share of the bonds, so a formally empty shell has one too.", "What a shell has below the lowest energy that is counted, as in the 2s bands of N, O and F, is left out, so its count can be short.", "Energies are from the valence-band top, and states are counted down to −12 eV. A shell may have gaps between its marks, so its centre is a mean and needn't be a level. Weight in a distant band can pull a mark far out, and the centre too.", "The shares of the highest filled and the lowest empty state are means over any states that are degenerate with them. Those within 0.3 eV can differ, since a flatter band nearby can outweigh that state.", "The rest of the states lies in shells that aren't named, such as most elements' outer s, or in no orbital, as between the atoms. Most metals' empty p shells aren't projected on, so their neighbours' counts and shares take in part of that weight.", "These states are calculated without spin–orbit coupling, which would split Se 4p."], "caution": "The crystal's structure or ground state is in some doubt; see the notes after the results.", "structure": {"cell": {"a": 11.767, "b": 3.403, "c": 6.071, "beta": 124.5}, "sites": [["Rh", "4i", 0.2513, 0, 0.2438], ["Se", "4i", 0.1229, 0, 0.4379], ["F", "4i", 0.3564, 0, 0.0433]], "relaxed_in": "r²SCAN+rVV10", "starting_structure": "a calculated one, made by putting other elements into a structure from the Materials Project or the Crystallography Open Database and relaxing it with the learned potential PET-OMat"}, "values": {"filled_shells": {"Rh 4d": {"electrons_per_atom": 7.8, "centre_eV": -2.0, "lower_mark_eV": -5.5, "upper_mark_eV": -0.6}, "Se 4p": {"electrons_per_atom": 3.9, "centre_eV": -3.58, "lower_mark_eV": -5.8, "upper_mark_eV": -0.9}, "F 2p": {"electrons_per_atom": 5.6, "centre_eV": -5.23, "lower_mark_eV": -6.2, "upper_mark_eV": -2.5}}, "shares_within_0.3_eV_of_the_valence_band_top_percent": {"Rh 4d": 62, "Se 4p": 26, "F 2p": 5, "the rest": 6}, "shares_within_0.3_eV_of_the_conduction_band_bottom_percent": {"Rh 4d": 55, "Se 4p": 35, "F 2p": 3, "the rest": 7}, "shares_of_the_highest_filled_state_percent": {"Rh 4d": 57, "Se 4p": 35, "F 2p": 4, "the rest": 4}, "shares_of_the_lowest_empty_state_percent": {"Rh 4d": 55, "Se 4p": 35, "F 2p": 2, "the rest": 8}}, "ground_state": {"method": "r²SCAN+rVV10", "program": "our DFT code", "energy_above_hull_meV_per_atom": 27, "magnetic_order": "none"}, "notes_on_the_results": {"notes": ["The remaining notes are on the crystal's structure and ground state.", "The crystal lies 27 meV per atom above another structure of this formula, one from OQMD in space group P3m1.", "In our tests on compounds of Rh, Ir, Pd, Pt or Au with oxygen or a halogen, so narrow a gap in r²SCAN+rVV10 was typically 45 to 65% narrower than HSE06's, which may itself be too wide."]}, "run_times": {"this_property": ["Our DFT code, r²SCAN+rVV10 single point with density of states (6 atoms, 486 k-points, 3,179-point k-mesh for the density of states): 22 s on 16 vCPUs (AMD EPYC)."]}}